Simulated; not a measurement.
{"formula": "CaV3O8", "space_group": "C2/m", "property": "phonon spectrum", "method": {"name": "harmonic phonons by finite displacements in r²SCAN+U", "program": "Our DFT code for the forces and phonopy 4.13 for the interpolation, with our own scripts for the force constants and sums", "known_error": "In our tests of r²SCAN, 11 of 136 crystals with a measured structure had an imaginary mode, and in 7 crystals whose lowest mode was at 20i to 73i cm⁻¹, VASP's lay within 9 cm⁻¹ of it."}, "notes": ["The force constants are from frozen waves at 6 distinct wavevectors, on a superlattice that is at least 10 Å across.", "The LO–TO splitting is from Born charges and ε∞ found by perturbation theory in our DFT code with PBEsol+U, on the crystal as relaxed in PBEsol+U, with a U of 2.4 eV on V, so the longitudinal modes and the highest frequency are less sure than the rest.", "The optical frequencies at Γ are without the shift of the longitudinal modes.", "The zone's boundary is listed only where a wave doubles the cell.", "The dispersion's lines are in the reciprocal axes of the conventional cell, and run from Γ up to the wave that doubles the primitive cell. A point with * is interpolated, which is least sure for the lowest branches, and can make a real mode imaginary. At ζ = 0 the longitudinal modes have their shift for that direction.", "A negative frequency is an imaginary one.", "Wavevectors q are in the reciprocal axes of the conventional cell.", "The remaining notes are on the crystal's structure and ground state.", "r²SCAN+U can choose the wrong magnetic order, or give one to a crystal that really has none.", "A U can give moments to a compound with one d electron that really has none, as it does the metal SrVO₃, and VO₂, whose ions really pair."], "caution": "Some of these results are doubtful; see the notes after them.", "values": {"has_imaginary_modes": true, "most_imaginary_frequency_cm-1": -32, "most_imaginary_at": "q = (1, 0, 1/2)", "highest_frequency_cm-1": 1009, "optical_frequencies_at_gamma_cm-1": [88, 126, 141, 150, 171, 172, 182, 205, 230, 247, 263, 269, 284, 314, 336, 343, 358, 360, 381, 397, 412, 418, 422, 427, 448, 691, 697, 705, 712, 812, 913, 943, 975], "highest_longitudinal_frequency_at_gamma_cm-1": 1007, "frequencies_at_zone_boundary_cm-1": {"q = (1, 0, 1/2)": [-32, 79, 90, 132, 146, 157, 161, 176, 202, 207, 210, 212, 228, 249, 271, 282, 294, 299, 319, 334, 347, 366, 398, 431, 432, 434, 480, 480, 709, 724, 733, 834, 853, 922, 952, 985], "q = (0, 0, 1/2)": [35, 67, 86, 93, 116, 118, 126, 174, 203, 209, 227, 228, 240, 246, 263, 292, 319, 338, 340, 354, 359, 378, 397, 416, 421, 421, 427, 497, 686, 699, 710, 720, 884, 911, 978, 993], "q = (1, 0, 0)": [40, 61, 125, 129, 130, 137, 164, 167, 179, 198, 205, 213, 225, 267, 282, 290, 290, 296, 322, 335, 347, 378, 403, 416, 422, 440, 480, 504, 707, 712, 735, 837, 856, 909, 963, 989], "q = (1/2, 1/2, 0)": [55, 84, 100, 119, 122, 157, 161, 174, 194, 213, 226, 240, 249, 259, 277, 288, 292, 309, 315, 332, 344, 357, 376, 411, 418, 427, 480, 487, 688, 694, 744, 838, 849, 936, 953, 968], "q = (1/2, 1/2, 1/2)": [88, 89, 109, 112, 149, 150, 174, 188, 190, 205, 209, 226, 252, 262, 263, 282, 303, 308, 320, 333, 350, 354, 380, 416, 419, 424, 470, 479, 683, 693, 753, 833, 835, 943, 948, 970]}, "dispersion_cm-1": {"(ζ, 0, 0)": {"ζ = 0": [0, 0, 0, 88, 126, 141, 150, 172, 174, 182, 205, 230, 263, 269, 284, 297, 314, 336, 352, 360, 369, 381, 397, 418, 422, 427, 446, 535, 691, 697, 712, 812, 859, 913, 975, 992], "ζ = 1/12*": [-2, 10, 13, 88, 126, 141, 150, 172, 174, 181, 206, 230, 262, 268, 284, 297, 314, 335, 352, 358, 370, 381, 397, 419, 423, 426, 446, 535, 692, 697, 713, 813, 859, 912, 975, 992], "ζ = 1/2*": [43, 53, 79, 102, 129, 137, 146, 166, 172, 187, 207, 225, 252, 261, 282, 289, 311, 316, 334, 343, 364, 379, 399, 413, 422, 434, 468, 516, 701, 704, 727, 828, 856, 910, 969, 994], "ζ = 1": [40, 61, 125, 129, 130, 137, 164, 167, 179, 198, 205, 213, 225, 267, 282, 290, 290, 296, 322, 335, 347, 378, 403, 416, 422, 440, 480, 504, 707, 712, 735, 837, 856, 909, 963, 989]}, "(0, ζ, 0)": {"ζ = 0": [0, 0, 0, 97, 126, 141, 150, 171, 178, 182, 205, 234, 247, 263, 269, 310, 336, 343, 358, 360, 377, 381, 397, 412, 418, 427, 448, 459, 691, 705, 712, 812, 890, 913, 943, 975], "ζ = 1/2*": [61, 109, 110, 121, 136, 138, 158, 167, 187, 224, 227, 248, 251, 258, 280, 287, 301, 303, 321, 328, 349, 350, 393, 417, 420, 434, 442, 488, 685, 699, 747, 827, 859, 936, 945, 966], "ζ = 1": [40, 61, 125, 129, 130, 137, 164, 167, 179, 198, 205, 213, 225, 267, 282, 290, 290, 296, 322, 335, 347, 378, 403, 416, 422, 440, 480, 504, 707, 712, 735, 837, 856, 909, 963, 989]}, "(0, 0, ζ)": {"ζ = 0": [0, 0, 0, 88, 126, 149, 150, 172, 179, 182, 205, 230, 249, 263, 284, 302, 314, 336, 344, 358, 360, 381, 397, 413, 418, 422, 427, 491, 691, 697, 712, 716, 879, 913, 975, 988], "ζ = 1/4*": [42, 44, 65, 71, 124, 138, 141, 166, 186, 202, 217, 227, 245, 252, 285, 291, 316, 339, 342, 353, 361, 379, 397, 414, 420, 422, 427, 494, 688, 698, 711, 718, 882, 912, 977, 990], "ζ = 1/2": [35, 67, 86, 93, 116, 118, 126, 174, 203, 209, 227, 228, 240, 246, 263, 292, 319, 338, 340, 354, 359, 378, 397, 416, 421, 421, 427, 497, 686, 699, 710, 720, 884, 911, 978, 993]}}, "density_of_states": {"bin_width_cm-1": 100, "percent_of_modes": [7, 19, 19, 19, 13, 1, 4, 5, 5, 8, 0], "percent_imaginary": 0.2}, "mean_frequency_cm-1": null, "zero_point_energy_meV_per_atom": null, "vibrational_entropy_J_per_K_mol_atoms": null, "isochoric_heat_capacity_J_per_K_mol_atoms": null}, "structure": {"cell": {"a": 8.387, "b": 5.614, "c": 6.78, "beta": 90.91}, "sites": [["Ca", "2a", 0, 0, 0], ["V", "2c", 0, 0, 0.5], ["V", "4i", 0.3629, 0, 0.726], ["O", "4i", 0.2172, 0, 0.5434], ["O", "4i", 0.2794, 0, 0.9427], ["O", "8j", 0.0237, 0.2402, 0.2903]], "relaxed_in": "r²SCAN+U (U = 1 eV on V)", "starting_structure": "a calculated one from the Open Quantum Materials Database"}, "ground_state": {"method": "r²SCAN+U", "program": "our DFT code", "energy_above_hull_meV_per_atom": 18, "magnetic_order": "ferromagnetic", "kind_of_order_is_decided_in_this_method": false}, "notes_on_the_results": {"notes": ["There are imaginary modes at 1 of the 6 wavevectors that were calculated. The lowest calculated mode is 32i cm⁻¹ at q = (1, 0, 1/2). It has 48% of its kinetic energy on Ca and 42% on O, and moves the atoms mostly along b. Ca moves furthest. So the crystal would distort at 0 K, unless zero-point motion prevents it. Heat can make such a structure stable, which harmonic phonons can't show.", "The sums over the modes don't count as values, since they need every mode to be real. With every imaginary mode, which is 0.2% of all, taken as a real one of the same size, the sums over the zone give a mean frequency of 392 cm⁻¹, a zero-point energy of 73.0 meV per atom, and at 298 K an entropy of 19.3 and a heat capacity of 18.3 J/(K·mol of atoms). The lowest gap in the spectrum runs from 535 to 679 cm⁻¹.", "The forces are those of its calculated ferromagnetic order at 0 K.", "The remaining notes are on the crystal's structure and ground state.", "Learned potentials relaxed some other structures of this formula and put them higher, and DFT didn't calculate them, so one may still be lower.", "The magnetic order is undecided, since the lowest states are too close to rank with confidence.", "The gap depends on the order: in r²SCAN+U and on the same k-points, another state, with opposed spins and no net moment, has a gap that is 0.19 eV wider."]}, "run_times": {"this_property": ["Our DFT code, r²SCAN+U single point, 101 runs (spin-polarised): from 17 s (12 atoms, 384 k-points) to 1.9 min (24 atoms, 192 k-points) on 16 vCPUs (AMD EPYC), summing to 2.1 h.", "Our DFT code, PBEsol+U single point, 5 runs (12 atoms, spin-polarised): from 6 s (36 k-points, light settings) to 22 s (240 k-points) on 4 vCPUs (AMD EPYC), summing to 54 s.", "Our DFT code, PBEsol+U single point (12 atoms, 288 k-points, spin-polarised): 9 s on 16 vCPUs (AMD EPYC).", "Our DFT code, PBEsol+U search for the lowest filling of the orbitals, 2 runs (12 atoms, 18 k-points, spin-polarised, light settings): 5 to 46 s each on 4 vCPUs (AMD EPYC).", "Our DFT code, PBEsol+U relaxation (12 atoms, 128 k-points, spin-polarised, 7 steps): 16 s on 16 vCPUs (AMD EPYC).", "Our DFT code, PBEsol+U single point with band energies, 2 runs (12 atoms, 240 k-points, spin-polarised): 9 s (bands at 19 k-points) and 18 s (bands at 215 k-points) on 16 vCPUs (AMD EPYC).", "Our DFT code, PBEsol+U DFPT permittivity and Born charges with their ground state (12 atoms, 144 k-points, 576-point k-mesh for the field's response in a reduced basis, 1,152-point k-mesh for the sum of the electric susceptibility, spin-polarised): 5.1 min on 16 vCPUs (AMD EPYC).", "phonopy, phonon spectrum and thermal properties from given force constants (12 atoms): 3 s on 4 vCPUs (AMD EPYC).", "phonopy, phonon density of states from given force constants (12 atoms): 2 s on 4 vCPUs (AMD EPYC).", "phonopy, phonon dispersion from given force constants (12 atoms): 2 s on 4 vCPUs (AMD EPYC).", "Together these used 35 vCPU-hours."]}}